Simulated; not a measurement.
{"formula": "FeVO4", "space_group": "Pnc2", "property": "Bader charges", "method": {"name": "r²SCAN+U (U = 2.5 eV on Fe and 1 eV on V), with Bader's analysis of the density", "program": "our DFT code", "known_error": "In our tests on over 100 crystals, our DFT code's and VASP's mean charges of an element differed by 0.01 e in the median, and by about 0.3 e at most, in perchlorates, where our DFT code's match a calculation with all the electrons."}, "notes": ["Sites are numbered by element in the order of the structure's list, and are given only where an element's atoms differ by 0.05 e or more.", "A Bader charge is not an oxidation state: in a salt it's usually smaller, and in an alloy it also counts how the atoms share the space.", "Our own script averages the atoms' charges, and gives any maximum of the density on a bond between two like atoms of a non-metal or metalloid to those atoms.", "The remaining notes are on the crystal's structure and ground state.", "In our tests on oxides, the gap in r²SCAN with a U missed measured ones by 0.5 eV on average, and was about as often too wide as too narrow.", "r²SCAN+U can choose the wrong magnetic order, or give one to a crystal that really has none."], "caution": "The crystal's structure or ground state is in some doubt; see the notes after the results.", "values": {"mean_charges_e": {"Fe": 1.98, "V": 2.37, "O": -1.09}, "charges_of_unlike_sites_e": {"O1": -1.12, "O2": -1.05}, "mean_basin_volumes_Å3": {"Fe": 7.6, "V": 6.4, "O": 11.6}}, "structure": {"cell": {"a": 4.815, "b": 4.469, "c": 5.604}, "sites": [["Fe", "2a", 0, 0, 0], ["V", "2b", 0.5, 0, 0.3571], ["O", "4c", 0.1881, 0.2143, 0.2801], ["O", "4c", 0.3429, 0.7465, 0.5428]], "relaxed_in": "r²SCAN+U (U = 2.5 eV on Fe and 1 eV on V)", "starting_structure": "a calculated one from the Open Quantum Materials Database"}, "ground_state": {"method": "r²SCAN+U", "program": "our DFT code", "energy_above_hull_meV_per_atom": 33, "magnetic_order": "antiferromagnetic"}, "notes_on_the_results": {"notes": ["The remaining notes are on the crystal's structure and ground state.", "Another structure of this formula, a measured one (COD 1525160) in space group P-1, lies 33 meV per atom below the crystal."]}, "run_times": {"this_property": ["Our DFT code, r²SCAN+U single point with Bader charges (12 atoms, 300 k-points, spin-polarised): 41 s on 16 vCPUs (AMD EPYC)."]}}